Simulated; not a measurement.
{"formula": "Y5AgSe8", "space_group": "F-43m", "property": "lattice thermal conductivity", "of": {"temperature_K": 300}, "method": {"name": "the phonons' Boltzmann equation with three-phonon, four-phonon and isotope scattering, and wave-like tunnelling between branches, on forces from r²SCAN+rVV10", "program": "The DFT code, phono3py 4.13 and FourPhonon 1.3, with our own scripts for the force constants", "known_error": "In our test of r²SCAN near 300 K on 44 crystals that are bonded in three dimensions, it lay typically 13% above single crystals' measured values and 50% above polycrystals', and one in ten was off by a factor of 2."}, "notes": ["The crystal is taken as perfectly ordered, and any mixing of its elements on one kind of site, as in a solid solution, would usually lower the conductivity, and greatly if their masses differ widely.", "The conductivity is a mean over directions, for the perfect lattice as it is at 0 K, whether or not that survives to this temperature.", "The force constants were fitted to the forces in 56 randomly displaced supercells, with Born charges found by perturbation theory with r²SCAN.", "The strongest bonds set the cubic forces' share, which says little of a loosely held atom.", "The carriers' medians are weighted by the heat that each mode carries, and that of the free path needn't be the product of the other two. These medians follow whichever modes still carry the heat, so more scattering can raise them.", "Branches are counted from the lowest at each wavevector.", "The phonons' mesh has 729 wavevectors, and a listed mode's share of the heat is that of all its equivalent wavevectors together. The modes nearest Γ also stand for the longer waves that the mesh misses, so their shares, and those of the lowest frequencies, depend on the mesh.", "Tunnelling between branches is in the conductivity, and is left out of the shares of the heat and of the medians.", "An element's sites are numbered in the order in which the structure lists them.", "Wavevectors q are in the reciprocal axes of the conventional cell.", "The remaining notes are on the crystal's structure and ground state.", "r²SCAN+rVV10 puts Cu's and Ag's filled d levels too high, so such a compound's gap is typically 0.6 to 1.1 eV too narrow, and can close."], "structure": {"cell": {"a": 11.756}, "sites": [["Ag", "4a", 0, 0, 0], ["Y", "4c", 0.25, 0.25, 0.25], ["Y", "16e", 0.6296, 0.6296, 0.6296], ["Se", "16e", 0.3836, 0.3836, 0.3836], ["Se", "16e", 0.8691, 0.8691, 0.8691]], "relaxed_in": "r²SCAN+rVV10", "starting_structure": "a calculated one from the Alexandria database"}, "values": {"conductivity_W_per_m_K": 1.7, "isotopically_pure_conductivity_W_per_m_K": 1.7, "conductivity_in_100_nm_grains_W_per_m_K": 1.1, "frequency_below_which_heat_is_carried_in_100_nm_grains_cm-1": {"50%": 34, "90%": 110}, "percent_of_heat_by_the_lowest_three_branches_in_100_nm_grains": 63, "lattice_thermal_diffusivity_mm2_per_s": 1.2, "isochoric_heat_capacity_MJ_per_m3_K": 1.37, "heat_carriers": {"median_free_path_nm": 51, "median_speed_km_per_s": 1.7, "median_lifetime_ps": 22, "percent_of_heat_capacity_that_carries_half_the_heat": 0.63}, "frequency_below_which_heat_is_carried_cm-1": {"50%": 25, "90%": 90}, "percent_of_heat_by_frequency_cm-1": {"0 to 20": 33, "20 to 40": 42, "40 to 60": 8, "60 to 80": 4, "80 to 100": 5, "100 to 120": 3, "120 to 140": 1, "over 140": 4}, "percent_of_heat_by_branch": {"1": 23, "2": 34, "3": 18, "4": 2, "5": 4, "6": 2, "7 to 42": 17}, "modes_that_carry_the_most_heat": [{"branch": 3, "at": "q = (1/9, 1/9, 1/9)", "equivalent_wavevectors": 8, "frequency_cm-1": 22, "speed_km_per_s": 4.1, "lifetime_ps": 40, "percent_of_heat": 8.8}, {"branch": 2, "at": "q = (2/9, 2/9, 0)", "equivalent_wavevectors": 12, "frequency_cm-1": 17, "speed_km_per_s": 1.9, "lifetime_ps": 85, "percent_of_heat": 4.9}, {"branch": 1, "at": "q = (2/9, 0, 0)", "equivalent_wavevectors": 6, "frequency_cm-1": 12, "speed_km_per_s": 1.8, "lifetime_ps": 150, "percent_of_heat": 4.7}, {"branch": 2, "at": "q = (2/9, 0, 0)", "equivalent_wavevectors": 6, "frequency_cm-1": 12, "speed_km_per_s": 1.8, "lifetime_ps": 150, "percent_of_heat": 4.7}, {"branch": 2, "at": "q = (1/9, 1/9, 1/9)", "equivalent_wavevectors": 8, "frequency_cm-1": 8, "speed_km_per_s": 1.5, "lifetime_ps": 130, "percent_of_heat": 4.0}, {"branch": 1, "at": "q = (1/9, 1/9, 1/9)", "equivalent_wavevectors": 8, "frequency_cm-1": 8, "speed_km_per_s": 1.5, "lifetime_ps": 130, "percent_of_heat": 4.0}, {"branch": 1, "at": "q = (1/3, 1/9, 1/9)", "equivalent_wavevectors": 24, "frequency_cm-1": 18, "speed_km_per_s": 1.9, "lifetime_ps": 38, "percent_of_heat": 3.8}, {"branch": 2, "at": "q = (1/3, 1/9, 1/9)", "equivalent_wavevectors": 24, "frequency_cm-1": 18, "speed_km_per_s": 1.6, "lifetime_ps": 48, "percent_of_heat": 3.3}], "heat_capacity_weighted_anharmonic_linewidth_percent_of_frequency": 2.3, "cubic_forces_at_classical_thermal_displacements_percent_of_harmonic": 21, "four_phonon_percent_of_heat_carrying_phonons_scattering": 11, "tunnelling_percent_of_conductivity": 11}, "ground_state": {"method": "r²SCAN+rVV10", "program": "dft", "energy_above_hull_meV_per_atom": 64, "magnetic_order": "none"}, "notes_on_the_results": {"notes": ["The conductivity would be 11% higher without four-phonon scattering, and 1% lower in the relaxation-time approximation.", "Our own correction for the longest sound waves, which phono3py's mesh samples poorly, gives 13% of the conductivity.", "The grains' walls are taken to scatter every phonon. The conductivity in grains includes 0.17 W/(m K) of tunnelling, which was calculated again with the walls' scattering added to the modes' widths.", "Tunnelling isn't calculated again for the mean values without four-phonon scattering and with one isotope of each element, but is held at 0.18 W/(m K).", "By the fitted force constants, the lowest optical mode at Γ is 45 cm⁻¹, with 53% of its kinetic energy on Se (31% on Se2 and 22% on Se1) and 47% on Y (47% on Y2); and the lowest mode of the waves that double the cell, at L, is 27 cm⁻¹, moving the atoms mostly across the wavevector, with 53% of its kinetic energy on Se (28% on Se2 and 25% on Se1), 37% on Y (33% on Y2) and 10% on Ag. Under 40 cm⁻¹ the fit can be off by tens of cm⁻¹, and can hide a weak instability. A mode can be low because its atoms are heavy, so these shares needn't show which atom is held most loosely.", "A separate calculation of its harmonic spectrum, by frozen waves, found no imaginary mode at its own wavevectors.", "The remaining notes are on the crystal's structure and ground state.", "Another structure of this formula, one built by analogy in space group I-4, lies 25 meV per atom below the crystal."]}, "run_times": {"this_property": ["Drawing of randomly displaced supercells: 1 s on 4 vCPUs (AMD EPYC).", "r²SCAN+rVV10 single point, 60 runs: from 7 s (42 atoms, 4 k-points) to 51 s (70 atoms, 12 k-points) on 16 vCPUs (AMD EPYC), summing to 20 min.", "r²SCAN DFPT permittivity and Born charges with their ground state (14 atoms, 4×4×4 k-mesh, further k-points of its own for the field's response): 17 s on 16 vCPUs (AMD EPYC).", "phono3py and FourPhonon, phonon Boltzmann transport with three-phonon scattering and randomly sampled four-phonon processes, after a fit of force constants to given forces (14 atoms, 729 three-phonon q-points): 66 s on 16 vCPUs (AMD EPYC).", "Together these used 5.8 vCPU-hours."]}}